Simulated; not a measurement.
{"subject": "Diffusion of one Cu adatom on Re(0001)", "series": ["Adatoms on Re(0001), in which the adatom changes", "Cu adatoms on metals' close-packed faces, in which the substrate's metal changes"], "substrate": "The cell has Re₆₄ and one adatom, in 11.01 × 11.01 Å at 60°, and is 22.2 Å high. It was cut from the hcp crystal (a = 2.752 Å in r²SCAN+rVV10, and r²SCAN+rVV10's c/a of 1.618), with close-packed rows along x, and its lowest 32 atoms are held. The clean slab was relaxed in each semilocal method, also from one random shake, which found nothing lower by over 0.02 eV. No other reconstruction was tried, whatever the real face does.", "method": {"r²SCAN+rVV10": "Plane-wave PAW in the DFT code, with a cutoff of 450 eV (the middle of a smooth one), 3 × 3 k-points centred on Γ, Gaussian smearing of 0.15 eV extrapolated to zero, and a dipole correction. Sites and saddles were run without spin, unless a test of each found a lower magnetic state. Each site and saddle is converged to 0.03 eV/Å on DFT's own forces, and each saddle's DFT curvature along its path is negative or nearly zero, unless a doubt says otherwise. Forces had an SCF tolerance of 1e-6 eV an atom, which is looser than the default. Each energy had the default, and the program's search for lower electronic states.", "PBEsol": "Converged in the same way at its own lattice constant (-0.0%), with a cutoff of 420 eV. Its points began at r²SCAN+rVV10's, and it had no search of its own for other sites or paths.", "RPBE": "Converged in the same way at its own lattice constant (+1.2%), with a cutoff of 420 eV. Its points began at r²SCAN+rVV10's, and it had no search of its own for other sites or paths.", "search": "The learned potential PET-MAD-S v1.6.0 and then PET-OMat-S v1.0.0, corrected to this case's 12 r²SCAN+rVV10 points, proposed the structures. From 6 unlike places it found 2 sites and traced 2 paths between sites, and 4 exchanges with one surface atom, of which DFT followed the lowest if it came within about 0.6 eV of the hops. Every energy here is DFT's, but which sites a saddle joins, and the stability of each point in other directions, rest on that corrected potential. An exchange that DFT didn't follow can still end far below the adatom's lowest site.", "left_out": "The energies have no zero-point or thermal part, and no spin–orbit coupling. The cell is neutral, and the surface has no defects but those named."}, "known_errors": ["Against 87 measured barriers on flat faces, mostly of metals, r²SCAN+rVV10's median error is 26% (0.08 eV), more often too high than too low, which misses our mark of 20%. Between cases that share an adatom or a substrate and differ by over 0.1 eV, it has the right order in 169 of 186 pairs, with a mean error of 47% of the mean difference. The measurements have errors too, and those of different laboratories sometimes differ severalfold. On the 67 that all three have, the median errors are 25% in r²SCAN+rVV10, 26% in PBEsol and 19% in RPBE.", "Against 26 measured adsorption energies of metal atoms, nearly all on metals, r²SCAN+rVV10's median error is 26% (0.53 eV; always guessing the measured median gives 15%), and it binds too strongly in 21. That misses our mark of 10%.", "A harder search from other starts, begun on another potential, was made for 24 random cases of this sort. It changed none of 31 barriers by over 0.03 eV, and 2 more had a value in only one of the searches. Rearranged structures are only met by chance, and it met one over 0.1 eV below the usual search's lowest in 1 of those cases. In one its lowest site was 1.6 eV (20%) higher.", "In 15 random cases on flat metals, two more layers with a finer k-mesh and more vacuum changed barriers by a mean of 0.01 eV (2% of their mean size) and at most 0.03 eV, and adsorption energies by a mean of 0.04 eV (1% or less of their mean size) and at most 0.14 eV. In 1 case the larger cell gave no barrier. In one more the two cells' lowest sites were unlike structures, 2.8 eV apart.", "In 11 random cases on flat metals, a wider cell changed barriers by a mean of 0.01 eV (3% of their mean size) and at most 0.07 eV, and adsorption energies by a mean of 0.04 eV (1% of their mean size) and at most 0.11 eV. In one more the two cells' lowest sites were unlike structures, 1.1 eV apart."], "meanings": "An adsorption energy is from the clean slab and the free atom, and is negative where the atom binds. A barrier for hopping is the highest saddle on the lowest route that was found from the adatom's lowest site to a copy of it, less that site's energy. A structure counts as rearranged, and not as a site, if an atom of the slab has left its place, or if the adatom lies over 2 Å below where it would touch the slab from above (by covalent radii).", "energies_eV": {"barrier for hopping, in the easiest direction": {"r²SCAN+rVV10": 0.194, "PBEsol": 0.201, "RPBE": 0.165}, "adsorption energy": {"r²SCAN+rVV10": -3.758, "PBEsol": -3.707, "RPBE": -2.898}}, "agreement_between_methods": ["The barrier for hopping spans 0.036 eV among these 3 methods, or 19% of their mean size.", "The adsorption energy spans 0.860 eV among these 3 methods, or 25% of their mean size.", "They agree on the sign of each energy that more than one of them gives."], "rates_per_second": {"about": "At 25, 100, 250 and 400 °C, for crossing one copy of that saddle from the site that its barrier counts from, by transition-state theory with no tunnelling or recrossing. Every method takes r²SCAN+rVV10's prefactors, which treat the adatom alone, on a held slab, as a quantum harmonic oscillator. The prefactors haven't been checked against measurements, and an error of 0.1 eV in a barrier changes a rate 49-fold at 25 °C and 5.6-fold at 400 °C.", "hopping, in the easiest direction": {"prefactor": "2.4e12, 2.4e12, 2.4e12, 2.4e12 (from vibrations of 2.8, 2.9 and 5.8 THz at the site, and 3.4 and 5.9 THz across the saddle)", "note": "The barrier is under 3 kT from 400 °C in RPBE. The motion is then no longer by separate hops, and the rate is only a scale.", "r²SCAN+rVV10": "1.3e9, 5.7e9, 3.2e10, 8.4e10", "PBEsol": "9.5e8, 4.6e9, 2.8e10, 7.4e10", "RPBE": "3.9e9, 1.4e10, 6.1e10, 1.4e11", "fastest_over_slowest": "4.1, 3.1, 2.2, 1.9"}}, "routes_in_r²SCAN+rVV10": {"barrier for hopping, in the easiest direction": "Routes of this height span the whole plane. On the corrected potential one of them has 2 moves, of 1.6 and 1.6 Å, and advances by (1.4, -2.4) Å."}, "sites_and_saddles_in_r²SCAN+rVV10": {"lowest site": {"place": "an hcp hollow (above an atom of the second layer)", "nearest_neighbours_A": "3 Re at 2.53", "height_over_the_clean_slab's_outermost_atom_A": 1.97, "most_displaced_atom_of_the_slab": "Re, by 0.05 Å", "adatom's_Bader_charge_e": -0.03, "adatom's_Hirshfeld_moment_muB": 0.0, "change_in_the_work_function_eV": -0.32, "atoms_around_the_adatom_A": "Cu 0.00 0.00 0.00; Re 1.41 -0.81 -1.94; Re 0.00 1.63 -1.94; Re -1.41 -0.81 -1.94; Re 2.75 1.59 -1.96; Re 0.00 -3.18 -1.96; Re -2.75 1.59 -1.96; Re 0.00 0.00 -4.01"}, "saddle of the hop": {"energy_over_the_lowest_site_eV": 0.194, "place": "a bridge", "nearest_neighbours_A": "2 Re at 2.47", "height_over_the_clean_slab's_outermost_atom_A": 2.03, "most_displaced_atom_of_the_slab": "Re, by 0.06 Å", "adatom's_Bader_charge_e": 0.0, "adatom's_Hirshfeld_moment_muB": 0.0, "change_in_the_work_function_eV": -0.32, "adatom's_rough_share_of_the_motion_along_the_path": 0.97, "atoms_around_the_adatom_A": "Cu 0.00 0.00 0.00; Re 0.83 1.17 -2.01; Re -0.60 -1.30 -2.01; Re -1.93 1.12 -1.98; Re 2.16 -1.25 -1.99; Re -0.57 3.51 -2.03; Re -3.33 -1.26 -2.03; Re 0.80 -0.46 -4.09"}, "other site 1": {"energy_over_the_lowest_site_eV": 0.122, "place": "an fcc hollow (above no atom of the second layer)", "nearest_neighbours_A": "3 Re at 2.55", "height_over_the_clean_slab's_outermost_atom_A": 2.01, "most_displaced_atom_of_the_slab": "Re, by 0.05 Å", "adatom's_Bader_charge_e": -0.01, "adatom's_Hirshfeld_moment_muB": 0.0, "change_in_the_work_function_eV": -0.31, "atoms_around_the_adatom_A": "Cu 0.00 0.00 0.00; Re 0.00 -1.62 -1.98; Re -1.40 0.81 -1.98; Re 1.40 0.81 -1.98; Re 2.75 -1.59 -2.01; Re -2.75 -1.59 -2.01; Re 0.00 3.17 -2.01"}}, "clean_surface": {"work_function_eV": {"r²SCAN+rVV10": 5.11, "PBEsol": 5.07, "RPBE": 4.8}, "top_layer's_d_band_centre_from_the_Fermi_level_eV": {"r²SCAN+rVV10": {"Re": -0.39}}}, "free_atom": {"moment_muB": {"r²SCAN+rVV10": 1.0, "PBEsol": 1.0, "RPBE": 1.0}}, "run_times": ["r²SCAN+rVV10 relaxation of a bulk metal in the DFT code (2 atoms): 15 s on 8 vCPUs (AMD EPYC).", "r²SCAN+rVV10 relaxation of a clean slab (64 atoms): 492 s on 16 vCPUs (AMD EPYC).", "search for sites and paths on the learned potential PET-MAD-S v1.6.0 (65 atoms): 189 s on 8 vCPUs (Intel Xeon).", "r²SCAN+rVV10 single points that steer the search in the DFT code, 2 runs (65 atoms): 77 to 263 s each on 16 vCPUs (AMD EPYC 9755).", "search for sites and paths on the learned potential PET-OMat-S v1.0.0, corrected to the DFT points so far, 3 runs (65 atoms): 75 to 177 s each on 8 vCPUs (AMD EPYC).", "r²SCAN+rVV10 points that settle a minimum, and its search for lower states, in the DFT code, 2 runs (65 atoms): 786 to 1,125 s each on 16 vCPUs (Intel Xeon).", "r²SCAN+rVV10 points that settle a saddle, and its search for lower states, in the DFT code (65 atoms): 648 s on 16 vCPUs (Intel Xeon).", "r²SCAN+rVV10 single point of a clean slab, with the search for lower states, in the DFT code (64 atoms): 367 s on 16 vCPUs (AMD EPYC).", "r²SCAN+rVV10 states of a free atom in the DFT code (1 atoms): 31 s on 8 vCPUs (AMD EPYC).", "r²SCAN+rVV10 single points for the adatom's vibrations in the DFT code, 2 runs (65 atoms): 349 to 495 s each on 16 vCPUs (Intel Xeon 6975P-C, Intel Xeon Platinum 8488C).", "PBEsol relaxation of a bulk metal in the DFT code (2 atoms): 9 s on 8 vCPUs (AMD EPYC).", "PBEsol relaxation of a clean slab, 2 runs (64 atoms): 19 to 189 s each on 16 vCPUs (AMD EPYC).", "PBEsol single point of a clean slab, with the search for lower states, in the DFT code (64 atoms): 184 s on 16 vCPUs (AMD EPYC).", "PBEsol states of a free atom in the DFT code (1 atoms): 11 s on 8 vCPUs (AMD EPYC).", "PBEsol points that settle a minimum, and its search for lower states, in the DFT code, 2 runs (65 atoms): 256 to 557 s each on 16 vCPUs (AMD EPYC, Intel Xeon).", "PBEsol points that settle a saddle, and its search for lower states, in the DFT code (65 atoms): 691 s on 16 vCPUs (Intel Xeon).", "RPBE relaxation of a bulk metal in the DFT code (2 atoms): 8 s on 8 vCPUs (AMD EPYC).", "RPBE relaxation of a clean slab, 2 runs (64 atoms): 14 to 177 s each on 16 vCPUs (AMD EPYC).", "RPBE single point of a clean slab, with the search for lower states, in the DFT code (64 atoms): 188 s on 16 vCPUs (AMD EPYC).", "RPBE states of a free atom in the DFT code (1 atoms): 11 s on 8 vCPUs (AMD EPYC).", "RPBE points that settle a minimum, and its search for lower states, in the DFT code, 2 runs (65 atoms): 247 to 428 s each on 16 vCPUs (AMD EPYC, Intel Xeon).", "RPBE points that settle a saddle, and its search for lower states, in the DFT code (65 atoms): 285 s on 16 vCPUs (AMD EPYC)."]}